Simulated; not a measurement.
{"formula": "SrPd4Al6", "space_group": "P-6m2", "property": "electric field gradients and quadrupole couplings", "method": {"name": "r²SCAN", "program": "our DFT code", "known_error": "In our tests on 74 crystals, 83 quadrupole couplings of various elements lay typically 10% from the measured ones, and within 25% four times in five, though small ones can be far off."}, "notes": ["The gradients are for atoms at rest. Vzz is the tensor's principal value of largest size. A coupling is the size of eQVzz/h, for the isotope's tabulated quadrupole moment Q (Stone, IAEA, INDC(NDS)-0833, 2021). A site's number counts its element's sites in the structure's order."], "caution": "Some of these results are doubtful; see the notes after them.", "structure": {"cell": {"a": 7.282, "c": 4.115}, "sites": [["Sr", "1a", 0, 0, 0], ["Pd", "1c", "1/3", "2/3", 0], ["Pd", "3k", 0.7958, 0.2042, 0.5], ["Al", "3j", 0.5344, 0.4656, 0], ["Al", "3k", 0.2043, 0.7957, 0.5]], "relaxed_in": "r²SCAN", "starting_structure": "a calculated one from the Alexandria database"}, "values": {"sites": {"Sr": {"Vzz_1e21_V_per_m2": -3.79, "asymmetry": 0.0, "isotope": "87Sr", "quadrupole_coupling_size_MHz": 27.9, "highest_NQR_line_MHz": 4.65}, "Pd1": {"Vzz_1e21_V_per_m2": -9.44, "asymmetry": 0.0, "isotope": "105Pd", "quadrupole_coupling_size_MHz": 151, "highest_NQR_line_MHz": 45.2}, "Pd2": {"Vzz_1e21_V_per_m2": 2.6, "asymmetry": 0.84, "isotope": "105Pd", "quadrupole_coupling_size_MHz": 41.5, "highest_NQR_line_MHz": 11.2}, "Al1": {"Vzz_1e21_V_per_m2": 0.71, "asymmetry": 0.9, "Vzz_axis": "at right angles to c", "isotope": "27Al", "quadrupole_coupling_size_MHz": 2.52, "highest_NQR_line_MHz": 0.679}, "Al2": {"Vzz_1e21_V_per_m2": -0.97, "asymmetry": 0.08, "Vzz_axis": "at right angles to c", "isotope": "27Al", "quadrupole_coupling_size_MHz": 3.44, "highest_NQR_line_MHz": 1.03}}}, "ground_state": {"method": "r²SCAN", "program": "our DFT code", "energy_above_hull_meV_per_atom": 34, "magnetic_order": "none"}, "notes_on_the_results": {"notes": ["At Al1, a coarser mesh of k-points changes the gradient by 7%.", "By Löwdin's projections, Al1's p orbital along the axis of Vzz holds 0.72 electrons, and the two across it 0.72 each on average; Al2's p orbital along the axis of Vzz holds 0.76 electrons, and the two across it 0.70 each on average. These counts move charge from anions to cations, so they compare only between sites with like neighbours, and to about 0.03 electron. In our tests an imbalance of under 0.2 electron followed the gradient poorly.", "The gradient at Pd1 and Pd2 is what is left of large parts that cancel. In our repeats of gradients over 0.3 × 10²¹ V/m² that passed our other checks, our DFT code's and VASP's sizes differed by over a quarter at 3 of 36 sites of Pd and 12 of 55 of Pt.", "At Sr, Pd1 and Pd2, a coarser mesh of k-points may change the gradient by up to a quarter, or by 0.04 × 10²¹ V/m² where it is small.", "Where the asymmetry is near 1, Vzz's sign and axis say little."]}, "run_times": {"this_property": ["Our DFT code, r²SCAN single point with electric field gradients (11 atoms, 1,296 k-points): 12 s on 16 vCPUs (AMD EPYC).", "Our DFT code, r²SCAN single point with electric field gradients (11 atoms, 588 k-points): 18 s on 4 vCPUs (AMD EPYC).", "Our DFT code, r²SCAN single point (11 atoms, 588 k-points): 25 s on 4 vCPUs (AMD EPYC).", "Together these used 6.1 vCPU-minutes."]}}